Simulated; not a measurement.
{"material": "Ru(0001) on Sr-ended SrMoO₃(001) (cubic perovskite structure)", "family": "metal films on metallic oxides", "design": {"metal": "Ru(0001)", "substrate": "SrMoO3(001):Sr"}, "interface": "Ru(0001) on Sr-ended SrMoO₃(001) (cubic perovskite structure)", "metal_structure": "hcp", "model": "A clean film on a clean face, at 0 K. It is strained to a common cell with at least six of its atoms to a layer, and never to a smaller one or a multiple of that, even where the two lattices match, so it usually meets the face at many different sites. The work of adhesion is the work to part them, or twice the metal's surface energy if that is less. The contact angle follows from it by the Young–Dupré equation.", "method": "r²SCAN+rVV10 with PAW, in the DFT code. The learned potential PET-MAD searched for the face's reconstruction and the film's placing, and DFT relaxed the lowest that it found, with the ceramic's lower half held and the film's outer layers rigid. There is no dipole correction. Each material's crystal, the ceramic's surface energy and the metal's were calculated once beforehand, and aren't among this design's timed runs. The crystals are from the DFT code, and a surface energy whose method isn't given above is from the DFT code.", "check_against_measurements": {"summary": "No measurement of wetting was found for these crystals, so the values are unchecked. On insulating oxides and halides, the same method's changes were 0.73 J/m² off, against 0.84 for predicting none.", "properties": {}}, "known_limit": "There is no Hubbard U, and no spin unless the metal is a magnet, so the oxide's metal ions at the cut face may be poorly described.", "warnings": ["This face's ending names its highest atoms, or an ionic crystal's highest cation, which needn't make up its whole outer plane."], "work_of_adhesion_J_per_m2": 1.45, "work_to_part_J_per_m2": 1.45, "work_to_part_before_sides_relax_J_per_m2": 1.84, "work_to_part_by_PET_MAD_J_per_m2": 1.06, "given_back_as_sides_relax_J_per_m2": {"film": 0.01, "ceramic": 0.37}, "contact_angle_degrees": 124, "metal_surface_energy_J_per_m2": 3.24, "ceramic_surface_energy_mean_of_both_faces_J_per_m2": 1.56, "first_layer_above_highest_ceramic_atom_angstrom": 3.06, "first_layer_to_nearest_ceramic_atom": {"Ru–Sr": {"least_angstrom": 3.15, "mean_angstrom": 3.46, "film_atoms": 12, "film_atoms_near_the_least": 5, "near_means_within_angstrom": 0.35}, "Ru–O": {"least_angstrom": 3.19, "mean_angstrom": 3.63, "film_atoms": 12, "film_atoms_near_the_least": 5, "near_means_within_angstrom": 0.35}, "Ru–Mo": {"least_angstrom": 5.09, "mean_angstrom": 5.35, "film_atoms": 12, "film_atoms_near_the_least": 7, "near_means_within_angstrom": 0.35}}, "in_the_top_angstrom_of_a_cell_of_the_bare_face": "1 O and 1 Sr", "area_angstrom2": 78.4, "film_principal_strains": [0.039, -0.0002], "angle_as_laid_between_film_shortest_in_plane_bond_and_face_shortest_repeat_degrees": 14.0, "k_mesh": [5, 2, 1], "crystals": ["SrMoO₃ is indexed in Pm-3m, with a = 3.961 Å, as DFT relaxed it. It started from the Materials Project's entry mp-18747, which PET-MAD relaxed first."], "structure_relaxed_by_PET_MAD": {"cell_angstrom": [[3.961, 3.961, 0.0], [-7.922, 11.883, 0.0], [0.0, 0.0, 30.339]], "elements": ["Sr", "Sr", "Sr", "Sr", "Sr", "O", "O", "O", "O", "O", "Mo", "Mo", "Mo", "Mo", "Mo", "O", "O", "O", "O", "O", "O", "O", "O", "O", "O", "Sr", "Sr", "Sr", "Sr", "Sr", "O", "O", "O", "O", "O", "Mo", "Mo", "Mo", "Mo", "Mo", "O", "O", "O", "O", "O", "O", "O", "O", "O", "O", "Sr", "Sr", "Sr", "Sr", "Sr", "O", "O", "O", "O", "O", "Mo", "Mo", "Mo", "Mo", "Mo", "O", "O", "O", "O", "O", "O", "O", "O", "O", "O", "Ru", "Ru", "Ru", "Ru", "Ru", "Ru", "Ru", "Ru", "Ru", "Ru", "Ru", "Ru", "Ru", "Ru", "Ru", "Ru", "Ru", "Ru", "Ru", "Ru", "Ru", "Ru", "Ru", "Ru", "Ru", "Ru", "Ru", "Ru", "Ru", "Ru", "Ru", "Ru", "Ru", "Ru", "Ru", "Ru", "Ru", "Ru", "Ru", "Ru", "Ru", "Ru", "Ru", "Ru", "Ru", "Ru", "Ru", "Ru"], "positions_angstrom": [[-1.998, 5.9, 15.481], [-1.937, 9.901, 15.459], [-5.888, 9.783, 15.462], [-6.017, 13.889, 15.454], [1.999, 5.979, 15.471], [-4.076, 7.883, 15.287], [-3.771, 11.815, 15.307], [3.865, 4.152, 15.302], [-0.021, 3.842, 15.288], [0.089, 8.015, 15.322], [-3.952, 7.917, 13.389], [-3.951, 11.881, 13.431], [-3.961, 15.852, 13.43], [0.001, 3.965, 13.391], [0.006, 7.924, 13.423], [-1.974, 7.918, 13.446], [-1.97, 11.901, 13.264], [-5.933, 11.876, 13.478], [1.98, 3.971, 13.341], [-1.975, 3.962, 13.345], [0.003, 9.901, 13.332], [-3.943, 9.897, 13.357], [-3.967, 13.87, 13.468], [0.02, 1.986, 13.259], [0.003, 5.943, 13.448], [-1.982, 5.937, 11.393], [-1.982, 9.903, 11.401], [-5.947, 9.904, 11.405], [1.983, 1.975, 11.404], [1.982, 5.94, 11.402], [-3.913, 7.926, 11.401], [-4.006, 11.909, 11.422], [0.032, -0.046, 11.421], [-0.001, 4.01, 11.402], [-0.02, 7.898, 11.417], [-3.961, 7.922, 9.437], [-3.961, 11.883, 9.437], [0.0, 0.0, 9.437], [-0.0, 3.961, 9.437], [-0.0, 7.922, 9.437], [-1.98, 7.922, 9.437], [-1.98, 11.883, 9.437], [-5.941, 11.883, 9.437], [1.98, 3.961, 9.437], [-1.98, 3.961, 9.437], [-3.961, 5.941, 9.437], [-3.961, 9.902, 9.437], [-3.961, 13.863, 9.437], [-0.0, 1.98, 9.437], [0.0, 5.941, 9.437], [-1.98, 5.941, 7.331], [-1.98, 9.902, 7.331], [-5.941, 9.902, 7.331], [-5.941, 13.863, 7.331], [1.981, 5.941, 7.331], [-3.96, 7.921, 7.475], [-3.96, 11.882, 7.475], [-7.921, 11.882, 7.475], [0.001, 3.96, 7.475], [0.001, 7.921, 7.475], [-3.96, 7.922, 5.55], [-3.96, 11.883, 5.55], [-7.921, 11.883, 5.55], [0.0, 3.961, 5.55], [0.0, 7.922, 5.55], [-1.98, 7.921, 5.5], [-1.98, 11.882, 5.5], [-5.941, 11.882, 5.5], [1.981, 3.96, 5.5], [-1.98, 3.96, 5.5], [0.0, 9.902, 5.501], [-3.961, 9.902, 5.501], [-3.961, 13.863, 5.501], [0.0, 1.98, 5.501], [0.0, 5.941, 5.501], [1.006, 15.424, 18.494], [-0.935, 13.468, 18.541], [1.65, 12.754, 18.532], [-0.296, 10.826, 18.499], [2.342, 10.159, 18.562], [4.942, 9.474, 18.536], [0.344, 8.156, 18.464], [2.997, 7.52, 18.496], [5.648, 6.867, 18.536], [3.657, 4.87, 18.5], [-1.645, 16.074, 18.524], [-3.611, 14.11, 18.518], [-0.5, 14.982, 20.584], [-2.495, 12.99, 20.568], [0.152, 12.323, 20.596], [2.13, 14.326, 20.549], [0.785, 9.675, 20.558], [3.448, 9.015, 20.6], [2.817, 11.692, 20.587], [1.476, 7.069, 20.546], [4.102, 6.382, 20.564], [6.105, 8.384, 20.584], [-3.152, 15.632, 20.574], [-1.168, 17.616, 20.578], [1.02, 15.426, 22.712], [-0.961, 13.446, 22.712], [1.68, 12.785, 22.712], [-0.301, 10.805, 22.712], [2.34, 10.145, 22.712], [4.98, 9.485, 22.712], [0.359, 8.164, 22.712], [3.0, 7.504, 22.712], [5.641, 6.844, 22.712], [3.66, 4.864, 22.712], [-1.621, 16.086, 22.712], [-3.602, 14.106, 22.712], [-0.521, 14.986, 24.84], [-2.501, 13.005, 24.84], [0.139, 12.345, 24.84], [2.12, 14.326, 24.84], [0.8, 9.705, 24.84], [3.44, 9.044, 24.84], [2.78, 11.685, 24.84], [1.46, 7.064, 24.84], [4.1, 6.404, 24.84], [6.081, 8.384, 24.84], [-3.161, 15.646, 24.84], [-1.181, 17.626, 24.84]]}, "structure_relaxed_by_DFT": {"cell_angstrom": [[3.961, 3.961, 0.0], [-7.922, 11.883, 0.0], [0.0, 0.0, 30.339]], "elements": ["Sr", "Sr", "Sr", "Sr", "Sr", "O", "O", "O", "O", "O", "Mo", "Mo", "Mo", "Mo", "Mo", "O", "O", "O", "O", "O", "O", "O", "O", "O", "O", "Sr", "Sr", "Sr", "Sr", "Sr", "O", "O", "O", "O", "O", "Mo", "Mo", "Mo", "Mo", "Mo", "O", "O", "O", "O", "O", "O", "O", "O", "O", "O", "Sr", "Sr", "Sr", "Sr", "Sr", "O", "O", "O", "O", "O", "Mo", "Mo", "Mo", "Mo", "Mo", "O", "O", "O", "O", "O", "O", "O", "O", "O", "O", "Ru", "Ru", "Ru", "Ru", "Ru", "Ru", "Ru", "Ru", "Ru", "Ru", "Ru", "Ru", "Ru", "Ru", "Ru", "Ru", "Ru", "Ru", "Ru", "Ru", "Ru", "Ru", "Ru", "Ru", "Ru", "Ru", "Ru", "Ru", "Ru", "Ru", "Ru", "Ru", "Ru", "Ru", "Ru", "Ru", "Ru", "Ru", "Ru", "Ru", "Ru", "Ru", "Ru", "Ru", "Ru", "Ru", "Ru", "Ru"], "positions_angstrom": [[-2.02, 5.902, 15.433], [-1.946, 9.89, 15.447], [-5.921, 9.801, 15.44], [-6.044, 13.884, 15.438], [1.97, 5.974, 15.447], [-4.138, 7.802, 15.257], [-3.738, 11.832, 15.288], [3.904, 4.187, 15.287], [-0.116, 3.783, 15.256], [0.145, 8.061, 15.286], [-3.963, 7.913, 13.379], [-3.96, 11.874, 13.42], [-3.969, 15.844, 13.419], [-0.009, 3.958, 13.378], [-0.005, 7.916, 13.398], [-1.984, 7.903, 13.448], [-1.984, 11.914, 13.204], [-5.934, 11.84, 13.446], [1.966, 3.985, 13.364], [-1.985, 3.946, 13.25], [-0.012, 9.897, 13.252], [-3.937, 9.888, 13.367], [-4.003, 13.871, 13.443], [0.032, 1.976, 13.202], [-0.02, 5.937, 13.444], [-1.985, 5.936, 11.398], [-1.985, 9.908, 11.408], [-5.946, 9.907, 11.408], [1.986, 1.976, 11.408], [1.986, 5.936, 11.407], [-3.909, 7.944, 11.382], [-4.017, 11.896, 11.398], [0.014, -0.056, 11.398], [0.022, 4.013, 11.381], [-0.045, 7.878, 11.391], [-3.961, 7.922, 9.437], [-3.961, 11.883, 9.437], [0.0, 0.0, 9.437], [0.0, 3.961, 9.437], [0.0, 7.922, 9.437], [-1.98, 7.922, 9.437], [-1.98, 11.883, 9.437], [-5.941, 11.883, 9.437], [1.98, 3.961, 9.437], [-1.98, 3.961, 9.437], [-3.961, 5.941, 9.437], [-3.961, 9.902, 9.437], [-3.961, 13.863, 9.437], [0.0, 1.98, 9.437], [0.0, 5.941, 9.437], [-1.98, 5.941, 7.331], [-1.98, 9.902, 7.331], [-5.941, 9.902, 7.331], [-5.941, 13.863, 7.331], [1.981, 5.941, 7.331], [-3.96, 7.921, 7.475], [-3.96, 11.882, 7.475], [-7.921, 11.882, 7.475], [0.001, 3.96, 7.475], [0.001, 7.921, 7.475], [-3.96, 7.922, 5.55], [-3.96, 11.883, 5.55], [-7.921, 11.883, 5.55], [0.0, 3.961, 5.55], [0.0, 7.922, 5.55], [-1.98, 7.921, 5.5], [-1.98, 11.882, 5.5], [-5.941, 11.882, 5.5], [1.981, 3.96, 5.5], [-1.98, 3.96, 5.5], [0.0, 9.902, 5.501], [-3.961, 9.902, 5.501], [-3.961, 13.863, 5.501], [0.0, 1.98, 5.501], [0.0, 5.941, 5.501], [1.0, 15.428, 18.499], [-0.938, 13.477, 18.533], [1.65, 12.768, 18.523], [-0.277, 10.845, 18.497], [2.361, 10.178, 18.538], [4.949, 9.466, 18.524], [0.343, 8.158, 18.473], [3.028, 7.542, 18.496], [5.662, 6.876, 18.532], [3.653, 4.853, 18.498], [-1.625, 16.094, 18.518], [-3.61, 14.112, 18.515], [-0.505, 14.985, 20.559], [-2.488, 12.999, 20.548], [0.156, 12.338, 20.568], [2.137, 14.326, 20.532], [0.806, 9.695, 20.534], [3.454, 9.036, 20.572], [2.803, 11.688, 20.561], [1.479, 7.065, 20.525], [4.112, 6.396, 20.54], [6.1, 8.386, 20.562], [-3.145, 15.639, 20.547], [-1.165, 17.623, 20.56], [1.024, 15.436, 22.646], [-0.957, 13.455, 22.646], [1.684, 12.795, 22.646], [-0.297, 10.815, 22.646], [2.344, 10.154, 22.646], [4.985, 9.494, 22.646], [0.364, 8.174, 22.646], [3.004, 7.514, 22.646], [5.645, 6.854, 22.646], [3.664, 4.873, 22.646], [-1.617, 16.096, 22.646], [-3.597, 14.115, 22.646], [-0.517, 14.996, 24.774], [-2.497, 13.015, 24.774], [0.144, 12.355, 24.774], [2.124, 14.335, 24.774], [0.804, 9.714, 24.774], [3.444, 9.054, 24.774], [2.784, 11.695, 24.774], [1.464, 7.074, 24.774], [4.104, 6.414, 24.774], [6.085, 8.394, 24.774], [-3.157, 15.656, 24.774], [-1.177, 17.636, 24.774]]}, "run_times": ["search of a film's placings with PET-MAD (123 atoms): 68 s on 16 vCPUs (Intel Xeon).", "r²SCAN+rVV10 relaxation of a slab, 5 runs (48 to 123 atoms): 70 to 790 s each on 16 vCPUs (AMD EPYC, Intel Xeon).", "r²SCAN+rVV10 relaxation of a joined cell (123 atoms): 340 s on 16 vCPUs (AMD EPYC).", "r²SCAN+rVV10 relaxation of a bare slab, 2 runs (75 atoms): 83 to 458 s each on 16 vCPUs (AMD EPYC).", "r²SCAN+rVV10 relaxation of a bare film in the DFT code, 2 runs (48 atoms): 88 to 140 s each on 16 vCPUs (AMD EPYC)."]}